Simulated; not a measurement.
{"title": "Cl₂ breaking the Ge–Ge chain bond of (*Ge)(*GeF)GeF₂, on Ge(110), with one F on each top Ge atom (after 1 F₂)", "sort": "cleavage of a chain bond", "process": "chemical etching, by neutral molecules or atoms in a vacuum, with no ions, light or solvent", "equation": "(*Ge)(*GeF)GeF₂ + Cl₂(g) → (*Ge)GeClF₂ + *GeClF", "notation": "A star marks an atom that is bound to the rest of the solid, a dot a dangling bond, and (g) one molecule or atom in the gas.", "surface": "Ge(110), with one F on each top Ge atom. It was made from the H-ended face, with F in place of each H. The surface had already been through (*Ge)(*GeF)₂GeF + F₂(g) → (*Ge)(*GeF)GeF₂ + *GeF₂. Each earlier step gave the lowest such product that a search found, whatever its barrier.", "molecules": ["Cl₂, chlorine"], "series": [{"series": "A molecule breaks one of a surface atom's bonds (the proton's relay: none; the surface: Ge(110), with one F on each top Ge atom; the site: 1; the bond: to *GeF (a chain bond); the atom's end groups: F₂; the atom's bonds to the solid: 2; the earlier steps: 1 × F₂)", "what_changes": "the etchant", "here": "Cl₂"}, {"series": "A molecule breaks one of a surface atom's bonds (the etchant: Cl₂; the proton's relay: none; the atom's end groups: F₂; the atom's bonds to the solid: 2; the earlier steps: 1 × F₂; the kind of bond: one to the solid)", "what_changes": "the surface and its site", "here": "Ge(110), with one F on each top Ge atom; site 1; (*Ge)(*GeF)GeF₂; bond to *GeF (a chain bond)"}, {"series": "A molecule breaks one of a surface atom's bonds (the etchant: Cl₂; the proton's relay: none; the surface: Ge(110), with one F on each top Ge atom; the site: 1; the atom's end groups at first: F; the kind of bond: one to the solid; the earlier steps' gas: F₂)", "what_changes": "the number of earlier steps on that atom", "here": "1, (*Ge)(*GeF)GeF₂, bond to *GeF (a chain bond)"}], "method": {"slab": "The slab was cut from the bulk crystal, with 5 atomic layers and an H-capped back. The lowest layer and its H are held. For this record DFT relaxed all but the 24 held atoms of the slab's 86 (Ge₆₀H₁₂F₁₄), in a periodic cell of 12.00 by 11.31 Å at 90° (1.36 nm²) that is 25 Å high.", "dft": "Plane-wave PAW DFT, with a cutoff of 570 eV (around which the plane waves fade out), a 2×2 mesh of k-points shifted from Γ by 0.5 and 0.5 of a step, Gaussian smearing of 0.01 eV and a dipole correction. Each gas is one molecule in a box, at the same cutoff. Structures were converged on r²SCAN+rVV10's own forces, to 0.03 eV/Å unless a doubt says otherwise, by our optimiser, in which a learned potential only chooses the next point. Each energy is then a single point with a search for lower electronic states, magnetic ones included. The values in HSE06-D3(BJ), rev-vdW-DF2, RPBE and ωB97M-V are such single points on r²SCAN+rVV10's structures, and not those methods' own minima or saddles. RPBE has no dispersion term, so can put a state that dispersion binds, as it does a large adsorbed molecule, far too high.", "search": "Paths were searched with the potential PET-MAD (PET-MAD-S 1.6, learned from r²SCAN without spin), with D3(BJ) added. From 1 choice of reacting atoms it relaxed 80 poses with the bonds half made, tried to climb from 16 of them to saddles, and drove the bonds from 26 other starts, and found 0 paths. A path, or another reaction altogether, may exist. Beside those counts, a second search from 39 new starts, with another learned potential, offered DFT no further path. Paths that begin after some other reaction were refused. That was so for 26 of the first search's tries, so another reaction may come first. Products with no other broken bond were also sought from every side of the bond. In a further try DFT led the etchant to the bond along 1 open line, which PET-MAD had helped to choose. It also started again from 1 saddle of earlier searches, with the product at any like bond now counting. On a line, one of the etchant's atoms was held near points 0.2 Å apart while the rest relaxed roughly, and was then let go. Saddles were sought freely from the humps of any line that ended as asked. Of 2 starts, none gave the step's new bonds with no other change, and 1 took the etchant to another atom or bond.", "zero_point_terms": "They are harmonic, from the vibrations of 10 atoms at and around the reacting bonds, with all the others held.", "warnings": "The optimiser's points go through the program's interface for dynamics, which can warn of a trajectory's energy whenever the search jumps to an unrelated structure. A real change of electronic state at a given structure shows against its single point, and is then listed as a doubt."}, "known_errors": ["Where 17 saddles from the same search were set against experiments, mostly for small molecules on silicon and metals, r²SCAN+rVV10's energy from the gas was off by 0.38 eV on average (70% of their mean size), and too low in 16. Against seven measured activation energies of eliminations from silanes, halodisilanes and germanes in the gas, r²SCAN+rVV10 with zero-point terms was off by 0.18 eV on average (8%), and missed our mark on the changes between like reactions (0.28 eV off, or about 100% of their mean size). On those molecules ωB97M-V (7%) and CCSD(T) (5%) met our marks. The highest step of one atom's removal didn't predict the measured activation energies of eight whole etches of Si and SiO₂, and missed our mark. Three of those, all by halogens or their atoms, had a stage for which no path to a stable product was found, and the other five were off by 0.8 eV on average (about 80%).", "In a random 44 steps with a whole barrier, a harder search from another seed moved that by a mean 0.04 eV (3%), and lowered no highest saddle by over 0.05 eV, but in two it found only a barrier 0.3 or 0.5 eV (5 or 48%) higher. Of eight with a partial or stray path, it lowered one by 1.05 eV (75% of those barriers' mean). Of 11 with no barrier, it gave a saddle in one. ", "Energies are electronic ones, extrapolated to no smearing, with no zero-point, thermal or entropy terms and no spin–orbit coupling. They hold for this slab and coverage, and the slab's size wasn't varied for this case.", "A surface that earlier steps prepared may not be in its lowest form. ", "An earlier step can leave the site far uphill, by up to 4 eV on diamond and SiC and about 1 eV on H-ended (110) faces of Si and Ge. The next step can relieve that strain, which may then be half or more of its reaction energy."], "doubts": ["In this step both of the molecule's halves form new bonds. A step in which one atom is taken and the rest escapes as a radical wasn't searched, and may be easier."], "reacting_bonds": {"mechanism_searched": "The reacting Ge atom gains Cl, and the Ge atom from which it parts gains Cl.", "where_the_product's_search_began": "directly", "bonds_to_form": ["Ge49–Cl87", "Ge57–Cl88"], "bonds_to_break": ["Cl87–Cl88", "Ge49–Ge57"]}, "outcome": "No path for this step was found, so the barrier is unknown. The search ended thus: “The search with the potential found no path.” The product is the lowest that a separate search with the potential found, relaxed by DFT. But a freer search for the etchant's first reaction there, which has a record of its own, did find a path on which this bond parts.", "values": [{"quantity": "barrier", "definition": "No path was found.", "eV": null}, {"quantity": "reaction energy", "definition": "The energy of the surface after the step less that of the reactants apart. It's negative where the step releases energy.", "eV": {"r²SCAN+rVV10": -2.8, "HSE06-D3(BJ)": -2.57, "rev-vdW-DF2": -2.36, "RPBE": -1.29, "ωB97M-V": -2.9}, "agreement": "The slab's 4 methods with dispersion agree on the sign, and span 0.54 eV, or 19% of r²SCAN+rVV10's value. RPBE, without dispersion, has the same sign as r²SCAN+rVV10.", "zero_point_term_to_add_eV": {"r²SCAN+rVV10": 0.05}}], "states": {"about": "All of these are r²SCAN+rVV10's, unless a key names another method. An atom's number is its place in the cell, and a bonded neighbour is any atom within about 1.3 times the sum of the covalent radii, which at a saddle can be a mere contact. Energies count from the surface before the step, with any arriving gas far away. Bader's charges are left out where their basins were doubtful, and on a slab with covalent bonds between like atoms, where their signs can mislead. Löwdin's are on another scale, and are too positive by the electrons that their orbitals miss, as their mean shows. A slab's gap and edges are those of the whole thin slab at its k-points, surface states and underside included, so they aren't the material's own. Those points omit Γ, so they can overstate even the slab's gap, and serve only to compare states. Where a molecule has no bound empty level, its LUMO is a state of its box. The dipole is the whole cell's, and is positive where its positive end is on top.", "in_order": [{"state": "the surface before the step", "is": "a minimum", "lengths_Å": {"Ge49–Ge57": 2.46}, "bonded_neighbours_Å": {"Ge49": "F73 1.74, F85 1.75, Ge45 2.43, Ge57 2.46", "Ge57": "F81 1.72, Ge51 2.45, Ge49 2.46, Ge40 2.46"}, "loewdin_charges_e": {"Ge49": 1.02, "Ge57": 0.6, "mean of all atoms": 0.03}, "gap_eV": {"r²SCAN+rVV10": 2.02, "HSE06-D3(BJ)": 2.41}, "band_edges_from_the_vacuum_eV": {"r²SCAN+rVV10": {"highest_filled": -7.6, "lowest_empty": -5.59}, "HSE06-D3(BJ)": {"highest_filled": -7.91, "lowest_empty": -5.49}}, "dipole_e_Å": -1.99}, {"state": "the arriving gas", "is": "a molecule of Cl₂", "lengths_Å": {"Cl87–Cl88": 1.99}, "bonded_neighbours_Å": {"Cl87": "Cl88 1.99", "Cl88": "Cl87 1.99"}, "loewdin_charges_e": {"Cl87": 0.05, "Cl88": 0.05, "mean of all atoms": 0.05}, "homo_lumo_gap_eV": {"r²SCAN+rVV10": 3.47, "HSE06-D3(BJ)": 4.75}}, {"state": "the surface after the step", "is": "a minimum", "energy_eV": -2.8, "lengths_Å": {"Ge49–Cl87": 2.12, "Ge57–Cl88": 2.11, "Cl87–Cl88": 3.63, "Ge49–Ge57": 3.93}, "bonded_neighbours_Å": {"Ge49": "F73 1.74, F85 1.77, Cl87 2.12, Ge45 2.46", "Ge57": "F81 1.79, Cl88 2.11, Ge51 2.44, Ge40 2.49", "Cl87": "Ge49 2.12", "Cl88": "Ge57 2.11"}, "loewdin_charges_e": {"Ge49": 1.19, "Ge57": 0.77, "Cl87": -0.1, "Cl88": -0.12, "mean of all atoms": 0.03}, "gap_eV": {"r²SCAN+rVV10": 1.94, "HSE06-D3(BJ)": 2.35}, "band_edges_from_the_vacuum_eV": {"r²SCAN+rVV10": {"highest_filled": -7.4, "lowest_empty": -5.45}, "HSE06-D3(BJ)": {"highest_filled": -7.69, "lowest_empty": -5.33}}, "dipole_e_Å": -1.84}]}, "structures": {"about": "Positions in Å of the reacting groups and the atoms that hold them, with the vacuum along +z. The minima and saddles are r²SCAN+rVV10's. The slab is periodic in its plane, so two bonded atoms may be printed a cell apart.", "the surface before the step": "Ge40 7.97 4.23 13.23; Ge45 6.01 -0.08 13.12; Ge49 6.32 1.02 15.27; Ge51 9.98 1.46 15.23; Ge57 7.96 2.85 15.27; F73 7.19 -0.23 16.11; F81 7.96 3.91 16.63; F85 4.79 0.86 16.09", "the surface after the step": "Ge40 7.98 4.28 13.30; Ge45 5.93 -0.16 13.20; Ge49 5.96 0.28 15.63; Ge51 10.16 1.36 15.26; Ge57 8.58 3.21 15.46; F73 7.63 0.71 15.91; F81 9.93 4.35 15.71; F85 6.07 -1.41 16.10; Cl87 4.89 1.01 17.30; Cl88 7.49 3.55 17.24"}, "run_times": ["r²SCAN+rVV10 relaxation, with the learned potential PET-MAD choosing the steps, 11 runs (84 to 88 atoms): 72 to 289 s each on 16 vCPUs (AMD EPYC, Intel Xeon).", "r²SCAN+rVV10 single point, with a search for lower electronic states, 16 runs (84 to 88 atoms): 163 to 435 s each on 16 vCPUs (AMD EPYC, Intel Xeon, Intel Xeon 6975P-C).", "search for the lowest product with the learned potential PET-MAD and D3(BJ), 2 runs (86 to 88 atoms): 184 to 265 s each on 16 vCPUs (AMD EPYC).", "r²SCAN+rVV10 relaxation of a molecule in the DFT code, with the learned potential PET-MAD choosing the steps, 2 runs (2 atoms): 16 to 18 s each on 8 vCPUs (AMD EPYC).", "r²SCAN+rVV10 single point of a molecule in the DFT code, with a search for lower electronic states, 2 runs (2 atoms): 18 s each on 8 vCPUs (AMD EPYC).", "relaxations with the learned potential PET-MAD and D3(BJ) (86 atoms): 174 s on 8 vCPUs (AMD EPYC).", "search for the step's paths with the learned potential PET-MAD and D3(BJ), 2 runs (88 atoms): 1,973 to 2,213 s each on 16 vCPUs (AMD EPYC).", "starts for a second search with the learned potential PET-MAD and D3(BJ), 2 runs (88 atoms): 333 to 377 s each on 8 vCPUs (AMD EPYC).", "searches for saddles and their ends with a learned potential, and not DFT, 2 runs (88 atoms): 124 to 278 s each on one shared H100.", "rev-vdW-DF2 single point of a molecule in the DFT code, with a search for lower electronic states (2 atoms): 14 s on 8 vCPUs (AMD EPYC).", "RPBE single point of a molecule in the DFT code, with a search for lower electronic states (2 atoms): 6 s on 8 vCPUs (AMD EPYC).", "HSE06-D3(BJ) single point of a molecule in the DFT code, with a search for lower electronic states (2 atoms): 15 s on 8 vCPUs (AMD EPYC).", "ωB97M-V single point of a molecule in the DFT code, with a search for lower electronic states (2 atoms): 20 s on 8 vCPUs (AMD EPYC).", "rev-vdW-DF2 single point, with a search for lower electronic states, 3 runs (86 to 88 atoms): 130 to 148 s each on 16 vCPUs (AMD EPYC, Intel Xeon).", "RPBE single point, with a search for lower electronic states, 3 runs (86 to 88 atoms): 121 to 226 s each on 16 vCPUs (AMD EPYC, Intel Xeon).", "HSE06-D3(BJ) single point, with a search for lower electronic states, 3 runs (86 to 88 atoms): 29 to 31 s each on one H100.", "ωB97M-V single point, with a search for lower electronic states, 3 runs (86 to 88 atoms): 79 to 93 s each on one H100.", "r²SCAN+rVV10 force constants by finite differences in the DFT code, 7 runs (86 to 88 atoms): 573 to 2,284 s each on 16 vCPUs (AMD EPYC, Intel Xeon).", "r²SCAN+rVV10 force constants by finite differences in the DFT code (2 atoms): 26 s on 8 vCPUs (AMD EPYC).", "r²SCAN+rVV10 search for saddles and their ends in the DFT code, with the learned potential PET-MAD choosing the steps (88 atoms): 4,288 s on 16 vCPUs (AMD EPYC).", "a run of the DFT code that needed more memory (86 atoms): 1,147 s on 16 vCPUs (Intel Xeon).", "rev-vdW-DF2 single points on 4 structures in the DFT code, with a search for lower electronic states (88 atoms): 945 s on 16 vCPUs (Intel Xeon).", "RPBE single points on 4 structures in the DFT code, with a search for lower electronic states (88 atoms): 609 s on 16 vCPUs (Intel Xeon).", "HSE06-D3(BJ) single points on 4 structures in the DFT code, with a search for lower electronic states (88 atoms): 156 s on one H100.", "ωB97M-V single points on 4 structures in the DFT code, with a search for lower electronic states (88 atoms): 555 s on one H100.", "search for open lines to the bond with the learned potential PET-MAD and D3(BJ) (88 atoms): 407 s on 16 vCPUs (Intel Xeon).", "r²SCAN+rVV10 search for a direct attack in the DFT code, with the learned potential PET-MAD choosing the steps, 2 runs (88 atoms): 623 to 4,553 s each on 16 vCPUs (AMD EPYC, Intel Xeon).", "search for an intact product with the learned potential PET-MAD and D3(BJ) (88 atoms): 408 s on 16 vCPUs (AMD EPYC)."]}